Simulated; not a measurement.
{"formula": "La6CoRu", "space_group": "R-3", "property": "orbital make-up of the electronic states", "method": {"name": "r²SCAN, with Löwdin's projections of the states", "program": "our DFT code", "known_error": "In our tests on 61 crystals, our DFT code and VASP agreed within 0.05 eV on a centre and 1 point on a share nine times in ten, but another choice of orbitals often changes a share by 10 to 60% of itself, and typically moves a centre by 0.1 eV, or by 0.3 for an early metal's d and 0.7 for a metal's p."}, "notes": ["Our DFT code projects the states on free atoms' orbitals, made orthogonal by Löwdin's method, and our own script averages over energy, so counts and shares are approximate.", "A shell's centre is the mean energy of the middle 80% of its filled states, over all its element's atoms, and its marks are the means around their 10% and 90% points. Its count includes its share of the bonds, so a formally empty shell has one too.", "Energies are from the Fermi level, and states are counted down to −12 eV, or −17 for La 5d. A shell may have gaps between its marks, so its centre is a mean and needn't be a level. Weight in a distant band can pull a mark far out, and the centre too.", "Densities of states are of both spins, and are converged to about 5%, except beside narrow peaks and in dips. Those at the Fermi level are averaged over about 0.1 eV, so beside a steep edge they take in its tail.", "The rest of the states lies in shells that aren't named, such as most elements' outer s, or in no orbital, as between the atoms. Most metals' empty p shells aren't projected on, so their neighbours' counts and shares take in part of that weight.", "The d shell of La is wide enough to take in part of the neighbours' states, so its weight in the filled states and at the Fermi level can be too high.", "The f shell of La is empty in the free atom, so its count is mixed in from other states, and its weight in the filled states and at the Fermi level depends much on the projection.", "The remaining notes are on the crystal's structure and ground state.", "r²SCAN puts the magnetic metals Cr, Fe and Co too low in energy beside many of their compounds, so one that has been made can seem unstable, most of all where that element is among its competing phases."], "values": {"filled_shells": {"La 5d": {"electrons_per_atom": 2.1, "centre_eV": -1.43, "lower_mark_eV": -2.7, "upper_mark_eV": -0.2}, "La 4f": {"electrons_per_atom": 0.1, "centre_eV": -1.44, "lower_mark_eV": -2.6, "upper_mark_eV": -0.2}, "Co 3d": {"electrons_per_atom": 7.9, "centre_eV": -1.77, "lower_mark_eV": -2.3, "upper_mark_eV": -1.1}, "Ru 4d": {"electrons_per_atom": 7.4, "centre_eV": -2.3, "lower_mark_eV": -2.7, "upper_mark_eV": -1.3}}, "states_at_the_fermi_level_per_eV_per_atom": 0.89, "mean_states_per_eV_per_atom_in_ranges_from_the_fermi_level": {"−1.5 to 0 eV": 1.05, "−0.3 to 0 eV": 0.99, "0 to 0.3 eV": 1.0, "0 to 1.5 eV": 1.66}, "shares_at_the_fermi_level_percent": {"La 5d": 73, "La 4f": 7, "Co 3d": 4, "Ru 4d": 3, "the rest": 13}, "states_at_the_fermi_level_per_eV_per_atom_of_its_element": {"La 5d": 0.86, "La 4f": 0.079, "Co 3d": 0.3, "Ru 4d": 0.23}}, "structure": {"cell": {"a": 6.856, "c": 19.859}, "sites": [["La", "18f", 0.0036, 0.3294, 0.0826], ["Co", "3a", 0, 0, 0], ["Ru", "3b", 0, 0, 0.5]], "relaxed_in": "r²SCAN", "starting_structure": "a calculated one from the Alexandria database"}, "ground_state": {"method": "r²SCAN", "program": "our DFT code", "energy_above_hull_meV_per_atom": 79, "magnetic_order": "none"}, "notes_on_the_results": {"notes": ["Within 1.5 eV of the Fermi level the density of states, per eV and atom and averaged over about 0.1 eV, is highest (2.25) at +1.05 eV. Within 1.5 eV of the Fermi level it is lowest (0.81) at −0.40 eV."]}, "run_times": {"this_property": ["Our DFT code, r²SCAN single point with density of states (8 atoms, 6×6×6 k-mesh, 12×12×12 k-mesh for the density of states): 38 s on 16 vCPUs (AMD EPYC)."]}}